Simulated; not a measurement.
{"formula": "Sc3In", "space_group": "P6_3/mmc", "property": "sound speeds, the Debye temperature, and rough estimates of the thermal conductivity", "method": {"name": "Christoffel's equation for sound, starting from the crystal as relaxed in vdW-DF-cx", "program": "VASP 6.6.1", "run_in": "vdW-DF-cx", "by_quantity": ["Debye temperature, longitudinal speed of sound, transverse speed of sound: vdW-DF-cx, from the elastic constants"], "in_general": "The elastic constants, from strained cells in the ground state's own method, give the speeds and the Debye temperature. Cahill's model gives the conductivity of a glass, and Slack's formula a rough one for the crystal, with no scattering calculated and the anharmonicity guessed from Poisson's ratio. In our test on 51 measured crystals, with r²SCAN's elastic constants, Slack's was typically off by a factor of 2.6, either way. The ground state's own program gives the stresses. Our own scripts fit the elastic constants to them, and apply the published formulas."}, "structure": {"cell": {"a": 6.335, "c": 5.154}, "sites": [["Sc", "6h", 0.8313, 0.6626, 0.25], ["In", "2c", "1/3", "2/3", 0.25]], "relaxed_in": "vdW-DF-cx", "starting_structure": "a measured one from the Crystallography Open Database"}, "values": {"longitudinal_sound_speed_of_a_polycrystal_in_km/s": 5.16, "shear_sound_speed_of_a_polycrystal_in_km/s": 3.0, "Debye_mean_of_the_sound_speeds_in_km/s": 3.33, "highest_sound_speed_in_any_direction_in_km/s": 5.25, "lowest_sound_speed_in_any_direction_in_km/s": 2.87, "acoustic_impedance_of_a_polycrystal_in_MRayl": 23.9, "Debye_temperature_from_the_elastic_constants_in_K": 352, "least_lattice_thermal_conductivity_at_300_K_by_Cahill's_model_in_W/(m_K)": 0.72, "lattice_thermal_conductivity_at_300_K_by_Slack's_formula_in_W/(m_K)": null}, "notes_on_the_results": {"notes": ["Sound, from the elastic constants by VASP's vdW-DF-cx: in a polycrystal 5.16 km/s lengthwise and 3.00 in shear, from a bulk modulus of 67.9 GPa, a shear modulus of 41.7 GPa and a density of 4.63 g/cm³. Its acoustic impedance is 23.9 MRayl.", "The three waves' speeds in km/s are 5.07, 3.12 and 2.87 along a; 5.24, 3.12 and 3.12 along c. Over all directions they range from 2.87 to 5.25.", "Debye temperature: 352 K, from a mean speed of 3.33 km/s, which is over the single crystal's directions and weights the slowest waves most.", "Cahill's model gives 0.72 W/(m K) at 300 K for the conductivity that its lattice would have as a glass, which is roughly the least that it could have.", "In vdW-DF-cx it is a metal, whose electrons carry and scatter heat, so Slack's estimate is left out."]}, "run_times": {"this_calculation": ["The learned potential PET-OMat, finite-difference Hessian to precondition DFT's relaxation, 5 runs (8 atoms): 8 to 13 s each on 4 vCPUs (Intel Xeon), summing to 50 s.", "VASP, vdW-DF-cx relaxation in a fixed cell for the elastic constants, 5 runs (8 atoms, 1,573 k-points, spin-polarised): from 11 min (1 step) to 1.7 h (3 steps) on 16 vCPUs, summing to 3.5 h.", "Together these used 56 vCPU-hours."]}}